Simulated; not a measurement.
{"formula": "La3TaO7", "space_group": "Cmcm", "property": "core-level shift in X-ray photoemission", "of": {"line": "Ta 4f", "reference": "tantalum, in space group 229"}, "method": {"name": "r²SCAN without spin–orbit coupling, with a core electron taken out of one atom in a supercell of 88 atoms, and the valence electrons relaxed (ΔSCF). Our own script subtracts the reference crystal's result", "program": "VASP 6.6.1, with our DFT code and pydefect 0.10.1 for a charged supercell's images", "known_error": "In our tests on 16 lines of oxides with a gap, 11 shifts were 0.4 to 1.5 eV above the measured ones, by 1.1 on average, and the others, which were Ti's and those of the narrow-gap Bi₂O₂Se, were up to 0.8 below them."}, "notes": ["The hole leaves the supercell charged. The screening part includes a correction of +0.42 eV for its periodic images, with the electrons' permittivity of 4.4 to 4.5 that our DFT code gives in r²SCAN.", "Counted from the valence band's top, as the known error's measurements of such crystals are too, a shift tells as much of that top as of the atom's charge. Counted from the Fermi level, as most spectra are, the line would lie higher by up to that top's real distance from the conduction band. The top is r²SCAN's, whose error differs between kinds of state, so a small shift between two crystals with unlike tops may be the functional's.", "A positive shift is a higher binding energy than the reference's. The initial-state part is from the level's depth in the ground state, and the screening part is positive where the hole is screened less well than in the reference. Satellites, vibrations and surfaces are left out.", "The level's depth is from the crystal's own cell, and the screening part from two runs of the supercell with the same settings, with the hole and without. There the hole's atom is a species of its own, and the others may have softer PAW files.", "The reference was calculated at its measured structure.", "The remaining notes are on the crystal's structure and ground state.", "In a wide-gap oxide of Ti, V, Nb, Ta, Mo or W, the gap in r²SCAN is typically 0 to 15% below the measured edge of absorption, by our tests."], "values": {"binding_energy_from_the_valence_band_top_eV": 23.49, "binding_energy_shift_eV": 1.89, "initial_state_part_eV": 0.07, "screening_part_eV": 1.82, "counted_from": "the valence band's top", "reference_counted_from": "the Fermi level"}, "structure": {"cell": {"a": 11.198, "b": 7.58, "c": 7.778}, "sites": [["La", "4a", 0, 0, 0], ["La", "8g", 0.227, 0.2982, 0.25], ["Ta", "4b", 0, 0.5, 0], ["O", "4c", 0, 0.4375, 0.25], ["O", "8g", 0.1301, 0.0246, 0.25], ["O", "16h", 0.1242, 0.315, 0.533]], "relaxed_in": "r²SCAN", "starting_structure": "a calculated one from the Materials Project"}, "ground_state": {"method": "r²SCAN", "program": "our DFT code", "energy_above_hull_meV_per_atom": 0, "magnetic_order": "none"}, "run_times": {"this_property": ["Our DFT code, r²SCAN DFPT permittivity and Born charges with their ground state (22 atoms, 36 k-points, 36-point k-mesh for the density and further k-points of its own for the field's response): 22 s on 16 vCPUs (AMD EPYC).", "pydefect, image-charge correction: 2 s on 4 vCPUs (AMD EPYC).", "Its runs, timed or not, include those on its reference."]}}